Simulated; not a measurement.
{"formula": "LaAu", "space_group": "Pnma", "property": "surface energy and work function", "of": {"face": "(1 0 0)", "termination": "Au, with La at 1.12 Å beneath it as cut"}, "method": {"name": "r²SCAN on a slab", "program": "dft", "known_error": "In our r²SCAN tests, work functions were 0.2 eV too low on average and up to 0.7 (37 faces of 16 crystals), and five elements' mean surface energies within 21% of measurement; compounds' are untested."}, "notes": ["The surface stress is rough: in our test on one face of a metal, it went from 0.8 to 1.9 N/m with the mesh and the thickness.", "The cut breaks 20.8 La–Au (3.22 to 3.23 Å), 6.9 Au–Au (3.08 Å) and 6.9 La–La (4.02 Å) bonds per nm², for the two new faces together.", "The slab is bare and stoichiometric. A learned potential (PET-OMat) chose its cut and starting positions, from which r²SCAN relaxed it. A reconstruction may have been missed, and no other thickness was tried.", "The values leave out spin–orbit coupling."], "structure": {"cell": {"a": 7.647, "b": 4.874, "c": 5.928}, "sites": [["La", "4c", 0.1873, 0.25, 0.1455], ["Au", "4c", 0.0406, 0.25, 0.6504]], "relaxed_in": "r²SCAN", "starting_structure": "a calculated one from the Materials Project", "slab": {"atoms": 16, "thickness_A": 15.3, "surface_cell": {"a": 4.87, "b": 5.93, "gamma": 90.0}}}, "values": {"surface_energy_J_per_m2": 0.97, "work_function_eV": 3.65, "tensile_surface_stress_averaged_over_directions_N_per_m": 0.3, "outer_atoms_move_out_from_slab_middle_A": {"Au": -0.3}}, "ground_state": {"method": "r²SCAN", "program": "dft", "energy_above_hull_meV_per_atom": 0, "magnetic_order": "none"}, "notes_on_the_results": {"notes": ["Another cut of this face gives 0.99 J/m²."]}, "run_times": {"this_property": ["The learned potential PET-OMat, first guess at the structure, which DFT may not use (8 atoms): 8 s on 4 vCPUs (AMD EPYC).", "The learned potential PET-OMat, screening and relaxations of candidate slabs, 3 runs (at most 112 atoms): from 38 s (1 face) to 3.0 min (13 faces) on 16 vCPUs (AMD EPYC), summing to 4.2 min.", "r²SCAN relaxation in a fixed cell, 4 runs (cell with vacuum): from 27 s (16 atoms, 56 k-points, 4 steps) to 49 s (32 atoms, 21 k-points, 4 steps) on 16 vCPUs (AMD EPYC), summing to 2.8 min.", "r²SCAN single point, 7 runs: from 16 s (8 atoms, 1,056 k-points) to 60 s (32 atoms, 50 k-points, cell with vacuum) on 16 vCPUs (AMD EPYC), summing to 4.3 min.", "Together these used 3.0 vCPU-hours.", "These runs were for 4 cuts of its faces together."]}}